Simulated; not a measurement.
{"material": "amorphous SiO₂/largely crystalline HfO₂ with an oxide layer of 75% Sr and 25% Eu", "family": "dipole layers between amorphous silica and largely crystalline hafnia", "design": {"dopant": "Eu", "codopant": "Sr", "share": 75}, "added_cations_1e14_per_cm2": {"Eu": 1.81, "Sr": 5.44}, "method": "Learned potentials made this structure. NEP89 quenched the two films, and PET-MAD relaxed them, and then, with every mass set to 25 u, melted the middle of the stack at 5000 K, held it at 3200 K for 4.5 ps, cooled it to 1400 K in 9 ps and then to 100 K, and relaxed it. r²SCAN in VASP at 420 eV (PAW, Γ point, dipole correction) then relaxed it for up to 12 steps, towards 0.12 eV/Å. Atoms tagged 0 stayed where the potentials put them, and those tagged 2 moved as one body. A threshold shift is the vacuum step of a blank, which is the same stack with a layer of HfO₂, less this stack's. The learned potential is poor for open 4f shells, so it melted Y in place of Eu, and only the DFT relaxation tells the two apart. There Eu is trivalent, with its 4f electrons held in the core, so their levels are left out of the gap. Our DFT code has no PAW file of Eu, Gd or Yb with 4f in the core, so VASP calculated these cells. The undoped ones are our DFT code's.", "check_against_measurements": "This method missed its check: for six elements, differences between mean shifts were 0.32 V off, where 0.25 was allowed and predicting no change gives 0.44. That supports a large change's direction, and not its size. The other quantities are unchecked. No measured shift was compared for Eu. Measured with Sr alone, in other stacks: the most negative of five caps of unknown dose (Kirsch et al., Applied Physics Letters, 2008), whose shifts were 0.25 to 0.6 V in size (Sivasubramani et al., VLSI Symposium 2007).", "limits": "There is no silicon channel, gate metal or fixed charge, and the layer was put at the interface by hand. The potentials have no explicit long-range electrostatics. PET-MAD's energies favour large dipoles more than r²SCAN's do, so it probably exaggerates differences between layers. The slab's free faces can set its gap. The melt's height is fixed by an assumed volume for each oxide, which the added thickness mostly repeats.", "note": "This is one small glass. Its step scatters from glass to glass by 0.6 to 1.2 V, depending on the layer, so only the mean of many is a prediction. A state's shares are of its weight inside VASP's PAW spheres, and another division would give other shares.", "zero_of_the_shifts": "The blank only adds HfO₂ to HfO₂, which should shift nothing, yet its vacuum step lies 0.26 ± 0.05 V from that of the stack with no layer, for an unknown cause. So the zero of these shifts is unsure by about that much, and those from the blank were mostly more negative than the measured ones.", "threshold_shift_of_all_cells_V": {"mean": -1.008, "standard_error": 0.083, "cells": 128, "mean_from_the_stack_with_no_layer": -0.743}, "r2SCAN": {"vacuum_step_hafnia_less_silica_eV": -0.061, "slab_gap_eV": 3.877, "highest_filled_state_shares": {"Si": 0.0, "O": 0.93, "Hf": 0.05, "Eu": 0.02, "Sr": 0.01}, "lowest_empty_state_shares": {"Si": 0.2, "O": 0.51, "Hf": 0.15, "Eu": 0.01, "Sr": 0.13}, "threshold_shift_V": -0.79, "largest_force_left_eV_per_angstrom": 0.225, "dopants": {"Eu": {"effective_coordination_number": 5.66, "oxygen_bond_angstrom": 2.318, "share_of_its_oxygens_on_Si": 0.0, "share_of_its_oxygens_on_Hf": 1.0}, "Sr": {"effective_coordination_number": 4.85, "oxygen_bond_angstrom": 2.497, "share_of_its_oxygens_on_Si": 0.5, "share_of_its_oxygens_on_Hf": 0.68}}, "Si_O_Si_bridges": 44, "oxygens_on_one_Si": 8, "O_O_bonds": 0}, "structure_from_the_learned_potentials": {"cell_angstrom": [10.5, 10.5, 29.0], "elements": "Si O Si O O O O O O Si O O O O Si Si O Si O Si O O O O Si O Si Si O O Si O O Si Si Si O O O Si O Si O O O Si Si Si Si O O O O O O O O O O O Si Si O O Si O O Si O O O O O O O Hf Hf O O Hf O O O Hf O O Hf O Hf O O Hf O Hf O O Hf Hf O O Hf O O Hf O O O O Hf Hf Hf O O O O O Hf O Hf O O O O O O O O Hf Hf O O O Hf Hf Hf O O O O O O Hf Hf O Eu O O O Eu O O Sr Sr O Sr O Sr Sr O O Sr", "tags": "00010100001101010001111001111001111101100101001000011001000111011110001111212111112121212121211111221211212122221112212222211211122122121222122211111111111111111", "positions_angstrom": [[9.522, 5.212, 6.353], [1.116, 10.161, 7.563], [8.882, 2.516, 6.346], [3.739, 9.99, 11.53], [2.77, 6.05, 5.52], [8.136, 2.93, 12.297], [8.828, 3.955, 5.569], [6.67, 3.954, 8.919], [2.35, 8.626, 5.638], [1.227, 9.735, 5.973], [1.379, 6.371, 12.149], [8.576, 5.668, 12.257], [7.623, 1.512, 6.079], [4.91, 8.193, 10.071], [9.323, 7.994, 6.292], [3.411, 4.577, 9.076], [2.025, 3.406, 5.258], [4.542, 7.228, 8.803], [2.175, 1.933, 7.308], [2.452, 0.532, 11.378], [8.476, 1.153, 10.386], [0.119, 1.165, 9.074], [1.217, 10.251, 12.073], [5.944, 7.46, 7.984], [6.15, 8.318, 6.605], [2.837, 1.792, 12.257], [7.615, 6.88, 11.688], [9.458, 7.751, 9.38], [2.579, 0.756, 9.74], [8.635, 5.38, 7.72], [1.447, 2.0, 5.851], [9.161, 10.049, 13.896], [6.083, 2.199, 10.846], [7.719, 9.659, 13.351], [9.11, 4.189, 11.773], [4.836, 6.5, 13.288], [1.71, 0.561, 5.13], [4.175, 3.197, 9.455], [4.076, 7.867, 12.728], [3.375, 7.465, 6.088], [9.518, 6.581, 5.51], [7.471, 1.642, 11.513], [7.717, 8.217, 6.185], [4.494, 5.731, 9.36], [3.365, 7.484, 7.714], [2.111, 4.739, 6.234], [1.571, 6.451, 10.582], [8.258, 4.146, 8.695], [6.875, 0.624, 7.245], [3.033, 4.495, 7.529], [9.944, 7.774, 7.798], [7.094, 0.423, 12.483], [0.03, 3.9, 12.489], [5.924, 9.937, 6.697], [8.842, 2.826, 7.944], [9.564, 9.301, 9.861], [4.935, 7.755, 5.633], [0.576, 4.932, 6.732], [10.242, 9.147, 5.604], [0.122, 6.845, 10.023], [9.25, 0.291, 9.257], [5.714, 2.696, 9.325], [5.98, 1.523, 8.237], [8.073, 7.131, 10.101], [3.812, 8.424, 11.22], [9.002, 4.209, 10.145], [8.053, 8.281, 12.414], [1.67, 0.915, 8.461], [10.326, 1.927, 5.974], [8.086, 10.448, 8.09], [2.111, 5.048, 9.943], [2.544, 7.749, 10.428], [1.62, 2.83, 18.462], [4.033, 3.75, 19.553], [1.45, 4.646, 23.865], [5.445, 1.961, 16.751], [8.455, 6.091, 22.335], [2.385, 3.372, 14.452], [5.153, 8.73, 19.365], [10.228, 1.857, 19.562], [9.406, 3.655, 19.241], [4.85, 0.918, 20.262], [6.698, 2.256, 21.859], [10.159, 5.549, 19.501], [1.443, 2.203, 23.802], [3.452, 4.27, 16.791], [3.198, 3.499, 23.441], [1.49, 1.078, 20.285], [6.7, 3.506, 23.446], [6.539, 9.197, 14.324], [4.953, 9.897, 23.862], [3.258, 1.945, 19.628], [10.197, 7.498, 21.844], [3.502, 7.717, 19.766], [10.311, 0.043, 18.497], [7.993, 8.789, 19.59], [1.942, 2.606, 16.262], [1.538, 4.922, 13.546], [6.703, 10.225, 22.048], [8.456, 9.903, 23.859], [5.189, 5.494, 16.709], [3.203, 4.97, 22.05], [8.224, 5.968, 20.222], [6.679, 7.188, 19.364], [10.199, 10.225, 22.038], [3.574, 6.543, 18.101], [3.198, 2.248, 21.854], [5.986, 3.841, 15.99], [4.953, 0.84, 22.339], [10.203, 8.752, 23.428], [1.45, 0.837, 22.327], [10.192, 2.252, 21.848], [0.478, 6.038, 14.652], [1.788, 0.784, 15.49], [1.568, 5.813, 20.201], [8.451, 2.21, 23.811], [4.953, 6.088, 22.338], [3.665, 1.461, 17.625], [3.204, 8.751, 23.432], [6.713, 7.504, 21.853], [3.206, 7.497, 21.849], [3.205, 10.221, 22.041], [4.947, 4.649, 23.87], [1.767, 8.705, 19.545], [5.042, 6.28, 20.306], [1.452, 7.455, 23.797], [6.415, 5.267, 18.302], [10.076, 8.959, 19.672], [5.782, 8.909, 16.145], [8.462, 7.46, 23.81], [6.702, 4.976, 22.056], [5.016, 1.406, 14.925], [8.451, 0.844, 22.333], [1.452, 6.083, 22.331], [2.535, 4.836, 18.512], [4.946, 2.206, 23.815], [0.083, 2.954, 15.807], [4.958, 7.456, 23.808], [8.452, 4.654, 23.866], [10.202, 4.97, 22.045], [9.972, 7.348, 18.623], [6.708, 8.753, 23.438], [10.198, 3.5, 23.437], [1.454, 9.897, 23.852], [6.672, 0.118, 19.327], [6.127, 6.421, 12.193], [3.888, 8.996, 16.027], [0.683, 5.183, 17.805], [6.454, 3.819, 19.852], [6.304, 0.054, 17.101], [6.554, 2.247, 18.47], [3.57, 10.32, 14.076], [0.218, 1.527, 13.7], [8.568, 0.949, 20.26], [2.068, 9.82, 17.365], [5.298, 6.569, 14.848], [0.06, 8.218, 13.063], [4.618, 3.056, 13.304], [6.391, 7.402, 17.258], [3.752, 5.318, 13.101], [9.466, 4.912, 16.193]]}, "structure_after_r2SCAN": {"cell_angstrom": [10.5, 10.5, 29.0], "elements": "Si O Si O O O O O O Si O O O O Si Si O Si O Si O O O O Si O Si Si O O Si O O Si Si Si O O O Si O Si O O O Si Si Si Si O O O O O O O O O O O Si Si O O Si O O Si O O O O O O O Hf Hf O O Hf O O O Hf O O Hf O Hf O O Hf O Hf O O Hf Hf O O Hf O O Hf O O O O Hf Hf Hf O O O O O Hf O Hf O O O O O O O O Hf Hf O O O Hf Hf Hf O O O O O O Hf Hf O Eu O O O Eu O O Sr Sr O Sr O Sr Sr O O Sr", "tags": "00010100001101010001111001111001111101100101001000011001000111011110001111212111112121212121211111221211212122221112212222211211122122121222122211111111111111111", "positions_angstrom": [[9.522, 5.212, 6.353], [1.116, 10.161, 7.563], [8.882, 2.516, 6.346], [3.813, 9.997, 11.483], [2.77, 6.05, 5.52], [8.185, 2.922, 12.276], [8.828, 3.955, 5.569], [6.67, 3.954, 8.919], [2.35, 8.626, 5.638], [1.227, 9.735, 5.973], [1.379, 6.433, 12.164], [8.645, 5.65, 12.249], [7.623, 1.512, 6.079], [4.976, 8.195, 10.051], [9.323, 7.994, 6.292], [3.417, 4.574, 9.082], [2.025, 3.406, 5.258], [4.542, 7.228, 8.803], [2.175, 1.933, 7.308], [2.47, 0.461, 11.361], [8.482, 1.191, 10.336], [0.124, 1.188, 9.053], [1.276, 10.12, 12.046], [5.944, 7.46, 7.984], [6.15, 8.318, 6.605], [2.786, 1.763, 12.203], [7.705, 6.882, 11.699], [9.509, 7.768, 9.391], [2.582, 0.696, 9.72], [8.635, 5.38, 7.72], [1.447, 2.0, 5.851], [9.211, 10.064, 13.944], [6.105, 2.192, 10.85], [7.795, 9.652, 13.351], [9.161, 4.176, 11.758], [4.939, 6.51, 13.268], [1.71, 0.561, 5.13], [4.182, 3.192, 9.465], [4.199, 7.898, 12.722], [3.375, 7.465, 6.088], [9.518, 6.581, 5.51], [7.51, 1.639, 11.506], [7.717, 8.217, 6.185], [4.51, 5.723, 9.337], [3.365, 7.484, 7.714], [2.111, 4.739, 6.234], [1.608, 6.473, 10.599], [8.258, 4.146, 8.695], [6.875, 0.624, 7.245], [3.033, 4.495, 7.529], [9.944, 7.774, 7.798], [7.176, 0.379, 12.43], [0.098, 3.886, 12.437], [5.924, 9.937, 6.697], [8.842, 2.826, 7.944], [9.603, 9.326, 9.84], [4.935, 7.755, 5.633], [0.576, 4.932, 6.732], [10.242, 9.147, 5.604], [0.199, 6.853, 9.96], [9.258, 0.302, 9.243], [5.722, 2.691, 9.332], [5.98, 1.523, 8.237], [8.141, 7.146, 10.114], [3.894, 8.424, 11.213], [9.021, 4.207, 10.129], [8.163, 8.26, 12.454], [1.67, 0.915, 8.461], [10.326, 1.927, 5.974], [8.086, 10.448, 8.09], [2.144, 5.044, 9.985], [2.647, 7.711, 10.416], [1.923, 2.745, 18.29], [4.233, 3.751, 19.372], [1.888, 4.623, 23.642], [5.725, 1.997, 16.556], [8.893, 6.068, 22.111], [2.462, 3.402, 14.362], [5.545, 8.655, 18.992], [10.705, 1.796, 19.334], [9.774, 3.62, 19.002], [5.276, 0.9, 20.048], [7.136, 2.233, 21.636], [10.641, 5.545, 19.258], [1.881, 2.18, 23.579], [3.948, 4.059, 16.616], [3.636, 3.476, 23.218], [1.922, 0.997, 20.077], [7.138, 3.483, 23.222], [6.564, 9.2, 14.272], [5.391, 9.874, 23.638], [3.668, 1.923, 19.461], [10.635, 7.475, 21.62], [3.927, 7.635, 19.53], [10.669, -0.023, 18.392], [8.441, 8.711, 19.439], [2.225, 2.511, 16.136], [1.576, 4.93, 13.502], [7.141, 10.202, 21.825], [8.894, 9.88, 23.636], [5.65, 5.402, 16.642], [3.641, 4.947, 21.826], [8.712, 5.905, 20.022], [7.103, 7.084, 19.205], [10.637, 10.202, 21.814], [4.015, 6.421, 17.878], [3.636, 2.226, 21.63], [6.56, 3.854, 15.884], [5.391, 0.817, 22.116], [10.641, 8.729, 23.204], [1.888, 0.814, 22.103], [10.63, 2.229, 21.624], [0.497, 5.931, 14.664], [2.107, 0.719, 15.332], [2.019, 5.777, 19.96], [8.889, 2.187, 23.588], [5.391, 6.065, 22.115], [3.981, 1.409, 17.458], [3.642, 8.728, 23.208], [7.151, 7.481, 21.629], [3.644, 7.474, 21.626], [3.643, 10.198, 21.818], [5.385, 4.626, 23.646], [2.168, 8.614, 19.403], [5.437, 6.331, 20.113], [1.89, 7.432, 23.574], [6.879, 5.167, 18.257], [10.502, 8.862, 19.56], [5.962, 8.763, 16.121], [8.9, 7.437, 23.586], [7.14, 4.953, 21.832], [5.236, 1.6, 14.718], [8.889, 0.821, 22.11], [1.89, 6.06, 22.107], [2.932, 4.762, 18.26], [5.384, 2.183, 23.592], [0.306, 2.707, 15.836], [5.396, 7.433, 23.584], [8.89, 4.631, 23.643], [10.64, 4.947, 21.822], [10.436, 7.317, 18.436], [7.146, 8.73, 23.214], [10.636, 3.477, 23.214], [1.892, 9.874, 23.629], [7.08, 0.056, 19.056], [6.203, 6.423, 12.15], [4.085, 8.884, 15.935], [1.049, 5.087, 17.572], [7.59, 3.584, 19.667], [6.476, 0.026, 16.831], [7.006, 2.191, 18.139], [3.947, 10.295, 14.002], [0.397, 1.468, 13.672], [8.922, 1.113, 20.039], [2.395, 9.832, 17.292], [5.47, 6.547, 14.799], [0.164, 8.19, 13.35], [4.604, 3.104, 13.068], [6.821, 7.244, 17.078], [3.801, 5.382, 13.055], [9.502, 4.546, 16.241]]}, "run_times": ["melt and quench of 2 cells with the learned potential PET-MAD, 64 runs (161 atoms): 1,931 to 5,747 s each on 4 vCPUs (AMD EPYC, Intel Xeon).", "r²SCAN relaxation in VASP, 128 runs (161 atoms): 1,063 to 5,224 s each on 16 vCPUs (AMD EPYC, Intel Xeon).", "HSE06 single point in VASP, 4 runs (161 atoms): 1,303 to 2,457 s each on 16 vCPUs (AMD EPYC, Intel Xeon)."]}